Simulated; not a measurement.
{"series": "Ions by the loss of X from In(SMe2)X3, in the gas", "what_changes": "the ligand X", "about": "These values are gathered from the members' own records, and the series may have further members that aren't given here. A pair of members is compared in the methods that have both. The methods disagree on it if two put it in opposite orders, each by more than any stated margin, and it's otherwise too close to tell if one is within that margin. Signs are counted likewise. A percentage is null where the mean size is within the margin. Agreement between methods doesn't show that they're right.", "quantities": [{"quantity": "the threshold at 0 K of dissociative attachment, with the electron on what is lost, in eV", "methods_and_checks": ["A threshold is the least energy that an electron has to bring for the parts at rest, with no barrier or resonance calculated, and a negative one means that the step gives out energy. Single points in PySCF, in a triple-zeta basis with diffuse functions (quadruple zeta for CCSD(T)), on ωB97X-D3(BJ) structures, with a shared spin–orbit shift and, unless the value is vertical, zero-point energy. A member may never have been made. Each ion has the lowest form that any start reached. Other isomers weren't searched for, and may lie lower. Thresholds of attachment aren't checked against measurements."], "members": [{"member": "e⁻ + InH3(SMe2) → InH2(SMe2) + H⁻ (X = H)", "ωB97M-V": 2.39, "PBE0-D3(BJ)": 2.42, "r²SCAN-D4": 2.33, "B2GP-PLYP-D3(BJ)": 2.54, "CCSD(T)": 2.41}, {"member": "e⁻ + InMe3(SMe2) → InMe2(SMe2) + CH3⁻ (X = Me)", "ωB97M-V": 2.79, "PBE0-D3(BJ)": 2.78, "r²SCAN-D4": 2.64, "B2GP-PLYP-D3(BJ)": 2.81, "CCSD(T)": 2.76}, {"member": "e⁻ + InF3(SMe2) → InF2(SMe2) + F⁻ (X = F)", "ωB97M-V": 1.37, "PBE0-D3(BJ)": 1.33, "r²SCAN-D4": 1.34, "B2GP-PLYP-D3(BJ)": 1.33, "CCSD(T)": 1.45}, {"member": "e⁻ + InBr3(SMe2) → InBr2(SMe2) + Br⁻ (X = Br)", "ωB97M-V": 0.14, "PBE0-D3(BJ)": 0.12, "r²SCAN-D4": 0.05, "B2GP-PLYP-D3(BJ)": 0.2, "CCSD(T)": 0.17}], "agreement": {"margin": 0.05, "all methods": {"on_each_member's_sign": {"agree": 3, "disagree": 0, "too_close_to_tell": 1}, "on_each_pair's_order": {"agree": 6, "disagree": 0}}, "PBE0-D3(BJ) against ωB97M-V": {"on_each_member's_sign": {"agree": 4, "disagree": 0}, "on_each_pair's_order": {"agree": 6, "disagree": 0}, "mean_difference": -0.01, "mean_absolute_difference_as_percent_of_the_mean_size": 1.5, "mean_absolute_difference_in_changes_between_members_as_percent_of_their_mean_size": 2.5}, "r²SCAN-D4 against ωB97M-V": {"on_each_member's_sign": {"agree": 3, "disagree": 0, "too_close_to_tell": 1}, "on_each_pair's_order": {"agree": 6, "disagree": 0}, "mean_difference": -0.0825, "mean_absolute_difference_as_percent_of_the_mean_size": 4.9, "mean_absolute_difference_in_changes_between_members_as_percent_of_their_mean_size": 4.3}, "B2GP-PLYP-D3(BJ) against ωB97M-V": {"on_each_member's_sign": {"agree": 4, "disagree": 0}, "on_each_pair's_order": {"agree": 6, "disagree": 0}, "mean_difference": 0.0475, "mean_absolute_difference_as_percent_of_the_mean_size": 4.0, "mean_absolute_difference_in_changes_between_members_as_percent_of_their_mean_size": 6.8}, "CCSD(T) against ωB97M-V": {"on_each_member's_sign": {"agree": 4, "disagree": 0}, "on_each_pair's_order": {"agree": 6, "disagree": 0}, "mean_difference": 0.025, "mean_absolute_difference_as_percent_of_the_mean_size": 2.4, "mean_absolute_difference_in_changes_between_members_as_percent_of_their_mean_size": 3.8}}}, {"quantity": "the threshold at 0 K of dissociative ionisation, in eV", "methods_and_checks": ["A threshold is the least energy that an electron has to bring for the parts at rest, with no barrier or resonance calculated, and a negative one means that the step gives out energy. Single points in PySCF, in a triple-zeta basis with diffuse functions (quadruple zeta for CCSD(T)), on ωB97X-D3(BJ) structures, with a shared spin–orbit shift and, unless the value is vertical, zero-point energy. A member may never have been made. Each ion has the lowest form that any start reached. Other isomers weren't searched for, and may lie lower. The check that follows covers only the members that are marked as within it. On 16 measured thresholds of dissociative ionisation (of halomethanes, three hydrides and three carbonyls), ωB97M-V is off by a mean of 0.25 eV (2.1%), which passes the limit of 3% that was set beforehand, as do its trends."], "members": [{"member": "e⁻ + InH3(SMe2) → InH2(SMe2)⁺ + H + 2 e⁻ (X = H)", "ωB97M-V": 8.7, "PBE0-D3(BJ)": 8.55, "r²SCAN-D4": 8.66, "B2GP-PLYP-D3(BJ)": 8.55, "CCSD(T)": 8.72}, {"member": "e⁻ + InMe3(SMe2) → InMe2(SMe2)⁺ + CH3 + 2 e⁻ (X = Me)", "ωB97M-V": 7.87, "PBE0-D3(BJ)": 7.69, "r²SCAN-D4": 7.6, "B2GP-PLYP-D3(BJ)": 7.73, "CCSD(T)": 7.89}, {"member": "e⁻ + InF3(SMe2) → InF2(SMe2)⁺ + F + 2 e⁻ (X = F)", "ωB97M-V": 11.95, "PBE0-D3(BJ)": 11.77, "r²SCAN-D4": 11.94, "B2GP-PLYP-D3(BJ)": 11.93, "CCSD(T)": 12.04}, {"member": "e⁻ + InBr3(SMe2) → InBr2(SMe2)⁺ + Br + 2 e⁻ (X = Br)", "ωB97M-V": 10.02, "PBE0-D3(BJ)": 10.03, "r²SCAN-D4": 10.1, "B2GP-PLYP-D3(BJ)": 10.06, "CCSD(T)": 10.09}], "agreement": {"margin": 0.05, "all methods": {"on_each_member's_sign": {"agree": 4, "disagree": 0}, "on_each_pair's_order": {"agree": 6, "disagree": 0}}, "PBE0-D3(BJ) against ωB97M-V": {"on_each_member's_sign": {"agree": 4, "disagree": 0}, "on_each_pair's_order": {"agree": 6, "disagree": 0}, "mean_difference": -0.125, "mean_absolute_difference_as_percent_of_the_mean_size": 1.3, "mean_absolute_difference_in_changes_between_members_as_percent_of_their_mean_size": 4.4}, "r²SCAN-D4 against ωB97M-V": {"on_each_member's_sign": {"agree": 4, "disagree": 0}, "on_each_pair's_order": {"agree": 6, "disagree": 0}, "mean_difference": -0.06, "mean_absolute_difference_as_percent_of_the_mean_size": 1.0, "mean_absolute_difference_in_changes_between_members_as_percent_of_their_mean_size": 8.0}, "B2GP-PLYP-D3(BJ) against ωB97M-V": {"on_each_member's_sign": {"agree": 4, "disagree": 0}, "on_each_pair's_order": {"agree": 6, "disagree": 0}, "mean_difference": -0.0675, "mean_absolute_difference_as_percent_of_the_mean_size": 0.9, "mean_absolute_difference_in_changes_between_members_as_percent_of_their_mean_size": 5.1}, "CCSD(T) against ωB97M-V": {"on_each_member's_sign": {"agree": 4, "disagree": 0}, "on_each_pair's_order": {"agree": 6, "disagree": 0}, "mean_difference": 0.05, "mean_absolute_difference_as_percent_of_the_mean_size": 0.5, "mean_absolute_difference_in_changes_between_members_as_percent_of_their_mean_size": 1.9}}}, {"quantity": "the threshold at 0 K of dissociative attachment, with the electron on what remains, in eV", "methods_and_checks": ["A threshold is the least energy that an electron has to bring for the parts at rest, with no barrier or resonance calculated, and a negative one means that the step gives out energy. Single points in PySCF, in a triple-zeta basis with diffuse functions (quadruple zeta for CCSD(T)), on ωB97X-D3(BJ) structures, with a shared spin–orbit shift and, unless the value is vertical, zero-point energy. A member may never have been made. Each ion has the lowest form that any start reached. Other isomers weren't searched for, and may lie lower. Thresholds of attachment aren't checked against measurements."], "members": [{"member": "e⁻ + InH3(SMe2) → InH2(SMe2)⁻ (rearranged) + H (X = H)", "note": "InH2(SMe2)⁻ has 1 stretched or broken C–S bond (3.74 Å) and 1 new In–C contact at a bonding distance (2.20 Å). So this value isn't comparable with an intact ion's. That form came from a start with a ligand already split, which anions with most other ligands didn't have.", "ωB97M-V": 0.18, "PBE0-D3(BJ)": 0.19, "r²SCAN-D4": 0.17, "B2GP-PLYP-D3(BJ)": 0.1, "CCSD(T)": 0.1}, {"member": "e⁻ + InMe3(SMe2) → InMe2(SMe2)⁻ (rearranged) + CH3 (X = Me)", "note": "InMe2(SMe2)⁻ has 1 stretched or broken C–S bond (3.76 Å) and 1 new In–C contact at a bonding distance (2.20 Å). So this value isn't comparable with an intact ion's. That form came from a start with a ligand already split, which anions with most other ligands didn't have.", "ωB97M-V": -0.13, "PBE0-D3(BJ)": -0.09, "r²SCAN-D4": -0.31, "B2GP-PLYP-D3(BJ)": -0.19, "CCSD(T)": -0.23}, {"member": "e⁻ + InF3(SMe2) → InF2(SMe2)⁻ (rearranged) + F (X = F)", "note": "InF2(SMe2)⁻ has 1 stretched or broken C–S bond (4.00 Å) and 1 new In–C contact at a bonding distance (2.16 Å). So this value isn't comparable with an intact ion's. That form came from a start with a ligand already split, which anions with most other ligands didn't have.", "ωB97M-V": 1.29, "PBE0-D3(BJ)": 1.29, "r²SCAN-D4": 1.39, "B2GP-PLYP-D3(BJ)": 1.27, "CCSD(T)": 1.27}, {"member": "e⁻ + InBr3(SMe2) → InBr2(SMe2)⁻ (rearranged) + Br (X = Br)", "note": "InBr2(SMe2)⁻ has 1 stretched or broken C–S bond (3.94 Å) and 1 new In–C contact at a bonding distance (2.15 Å). So this value isn't comparable with an intact ion's. That form came from a start with a ligand already split, which anions with most other ligands didn't have.", "ωB97M-V": -0.22, "PBE0-D3(BJ)": -0.01, "r²SCAN-D4": -0.04, "B2GP-PLYP-D3(BJ)": -0.12, "CCSD(T)": -0.24}], "agreement": {"margin": 0.05, "all methods": {"on_each_member's_sign": {"agree": 3, "disagree": 0, "too_close_to_tell": 1}, "on_each_pair's_order": {"agree": 5, "disagree": 1}}, "PBE0-D3(BJ) against ωB97M-V": {"on_each_member's_sign": {"agree": 3, "disagree": 0, "too_close_to_tell": 1}, "on_each_pair's_order": {"agree": 5, "disagree": 1}, "mean_difference": 0.065, "mean_absolute_difference_as_percent_of_the_mean_size": 14.3, "mean_absolute_difference_in_changes_between_members_as_percent_of_their_mean_size": 13.6}, "r²SCAN-D4 against ωB97M-V": {"on_each_member's_sign": {"agree": 3, "disagree": 0, "too_close_to_tell": 1}, "on_each_pair's_order": {"agree": 5, "disagree": 1}, "mean_difference": 0.0225, "mean_absolute_difference_as_percent_of_the_mean_size": 25.8, "mean_absolute_difference_in_changes_between_members_as_percent_of_their_mean_size": 24.6}, "B2GP-PLYP-D3(BJ) against ωB97M-V": {"on_each_member's_sign": {"agree": 4, "disagree": 0}, "on_each_pair's_order": {"agree": 5, "disagree": 1}, "mean_difference": -0.015, "mean_absolute_difference_as_percent_of_the_mean_size": 14.3, "mean_absolute_difference_in_changes_between_members_as_percent_of_their_mean_size": 12.0}, "CCSD(T) against ωB97M-V": {"on_each_member's_sign": {"agree": 4, "disagree": 0}, "on_each_pair's_order": {"agree": 5, "disagree": 0, "too_close_to_tell": 1}, "mean_difference": -0.055, "mean_absolute_difference_as_percent_of_the_mean_size": 12.1, "mean_absolute_difference_in_changes_between_members_as_percent_of_their_mean_size": 6.2}}}]}